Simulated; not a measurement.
{"subject": "Diffusion of one Hf adatom on bare GaN(10-10)", "series": ["Adatoms on bare GaN(10-10), in which the adatom changes", "Hf adatoms on bare faces of compounds and semiconductors, in which the substrate changes"], "substrate": "The cell has Ga₄₈N₄₈ and one adatom, in 10.85 × 10.35 Å at 118°, and is 24.6 Å high. The slab was cut from the bulk crystal, with 4 bilayers and a bare, relaxed back. The lowest 2 are held. Its lattice constants are r²SCAN+rVV10's. The clean slab was relaxed in each semilocal method, also from one random shake, which found nothing lower by over 0.02 eV.", "method": {"r²SCAN+rVV10": "Plane-wave PAW in the DFT code, with a cutoff of 510 eV (the middle of a smooth one), 2 × 2 k-points centred on Γ, Gaussian smearing of 0.01 eV extrapolated to zero, and a dipole correction. Spin is collinear, with a free moment. Each site and saddle is converged to 0.03 eV/Å on DFT's own forces, and each saddle's DFT curvature along its path is negative or nearly zero, unless a doubt says otherwise. Forces had an SCF tolerance of 1e-6 eV an atom, which is looser than the default. Each energy had the default, and the program's search for lower electronic states.", "rev-vdW-DF2": "Converged in the same way in the same cell, with a cutoff of 510 eV. r²SCAN+rVV10's points didn't give its barriers, so it had a search of its own, from those paths.", "PBEsol": "Converged in the same way in the same cell, with a cutoff of 510 eV. r²SCAN+rVV10's points didn't give its barriers, so it had a search of its own, from those paths.", "HSE06+D3(BJ)": "Single points on r²SCAN+rVV10's structures, at 510 eV, with the search for lower electronic states. D3 has its published weights, under which its coefficients can jump along a path, so the barriers are HSE06's without it. Only each route's highest saddle was repeated.", "search": "The learned potential PET-MAD-S v1.6.0 and then PET-OMat-S v1.0.0, corrected to this case's 87 r²SCAN+rVV10 points, proposed the structures. From 18 unlike places it found 3 sites and traced 5 paths between sites. Exchange with the surface's atoms isn't covered. Every energy here is DFT's, but which sites a saddle joins, and the stability of each point in other directions, rest on that corrected potential. One more round let routes stop at minima beneath the surface that lie above the lowest site, and gave no clearly lower route on the corrected potential.", "left_out": "The energies have no zero-point or thermal part, and no spin–orbit coupling. The cell is neutral, and the surface has no defects but those named."}, "known_errors": ["Against 87 measured barriers on flat faces, mostly of metals, r²SCAN+rVV10's median error is 26% (0.08 eV), more often too high than too low, which misses our mark of 20%. Between cases that share an adatom or a substrate and differ by over 0.1 eV, it has the right order in 169 of 186 pairs, with a mean error of 47% of the mean difference. The measurements have errors too, and those of different laboratories sometimes differ severalfold. Only 9 of them aren't on metals (Ge(001), Si(001), TiO2(110), graphene), and there the median error is 31% (0.09 eV), or 26% in PBEsol.", "Against 26 measured adsorption energies of metal atoms, nearly all on metals, r²SCAN+rVV10's median error is 26% (0.53 eV; always guessing the measured median gives 15%), and it binds too strongly in 21. That misses our mark of 10%.", "A harder search from other starts, begun on another potential, was made for 19 random cases of this sort (4 slower ones, on the less symmetric faces above all, had not ended, and may do worse). It changed 1 of 18 barriers by over 0.03 eV (+0.12 eV), and 3 more had a value in only one of the searches. Rearranged structures are only met by chance, and it met one over 0.1 eV below the usual search's lowest in 4 of those cases. In one its lowest site was 0.1 eV (3%) lower.", "Thicker or wider slabs of this sort weren't tried with an adatom."], "meanings": "An adsorption energy is from the clean slab and the free atom, and is negative where the atom binds. A barrier for hopping is the highest saddle on the lowest route that was found from the adatom's lowest site to a copy of it, less that site's energy. A structure counts as rearranged, and not as a site, if an atom of the slab has left its place, or if the adatom lies over 2 Å below where it would touch the slab from above (by covalent radii).", "doubts": ["Some of these results are doubtful; see the notes after them."], "energies_eV": {"barrier for hopping, in the easiest direction": {"r²SCAN+rVV10": 1.451, "rev-vdW-DF2": 1.677, "PBEsol": 1.803, "HSE06": 1.408}, "barrier for hopping, in any other direction": {"rev-vdW-DF2": 4.231}, "adsorption energy": {"r²SCAN+rVV10": -5.8, "rev-vdW-DF2": -5.951, "PBEsol": -6.174, "HSE06+D3(BJ)": -5.565}, "adsorption energy in the rearranged structure": {"r²SCAN+rVV10": -7.895}}, "not_found": ["r²SCAN+rVV10 has no barrier for hopping in any other direction, as the paths that were tried lead down into a rearranged structure.", "PBEsol has no barrier for hopping in any other direction, as the paths that were tried lead down into a rearranged structure."], "agreement_between_methods": ["The barrier for hopping spans 0.395 eV among these 4 methods, or 25% of their mean size.", "The adsorption energy spans 0.609 eV among these 4 methods, or 10% of their mean size.", "They agree on the sign of each energy that more than one of them gives."], "routes_in_r²SCAN+rVV10": {"barrier for hopping, in the easiest direction": "The route runs along [1-210]. On the corrected potential the route has 3 moves, of 0.6, 2.4 and 0.6 Å, and advances by (2.8, 1.5) Å."}, "sites_and_saddles_in_r²SCAN+rVV10": {"lowest site": {"nearest_neighbours_A": "1 N at 1.99, 1 N at 2.00, 1 Ga at 2.66, 2 Ga at 2.75", "height_over_the_clean_slab's_outermost_atom_A": 1.42, "most_displaced_atom_of_the_slab": "Ga, by 0.55 Å", "adatom's_Bader_charge_e": 1.41, "adatom's_Hirshfeld_moment_muB": 0.75, "cell's_moment_muB": 2.0, "highest_filled_and_lowest_empty_level_at_the_sampled_k_points_from_the_vacuum_eV": {"r²SCAN+rVV10": [-4.05, -3.64], "HSE06+D3(BJ)": [-4.13, -3.37]}, "atoms_around_the_adatom_A": "Hf 0.00 0.00 0.00; N 1.14 0.94 -1.33; N -1.42 -0.45 -1.33; Ga -0.42 0.77 -2.51; Ga 2.25 -0.98 -1.23; Ga -0.41 -2.42 -1.24; N 1.16 -2.15 -2.38; N -1.34 2.45 -2.39; Ga 2.39 2.19 -2.19; Ga -3.14 -0.81 -2.19"}, "saddle of the hop in the easiest direction": {"energy_over_the_lowest_site_eV": 1.451, "nearest_neighbours_A": "1 N at 1.90", "height_over_the_clean_slab's_outermost_atom_A": 1.67, "most_displaced_atom_of_the_slab": "Ga, by 0.43 Å", "adatom's_Bader_charge_e": 1.1, "adatom's_Hirshfeld_moment_muB": 0.75, "highest_filled_and_lowest_empty_level_at_the_sampled_k_points_from_the_vacuum_eV": {"r²SCAN+rVV10": [-4.0, -3.1], "HSE06+D3(BJ)": [-4.17, -2.88]}, "adatom's_rough_share_of_the_motion_along_the_path": 0.96, "atoms_around_the_adatom_A": "Hf 0.00 0.00 0.00; N 0.36 -0.66 -1.74; Ga -1.17 2.15 -1.52; Ga -1.41 -0.92 -2.62; Ga 1.55 0.68 -2.62; Ga 1.33 -2.45 -1.54; N -2.25 0.80 -2.58; N 0.55 2.32 -2.58; N -2.39 -2.22 -1.66; N 3.16 0.80 -1.66"}, "other site 1": {"energy_over_the_lowest_site_eV": 0.347, "nearest_neighbours_A": "1 N at 1.88, 1 N at 2.12, 1 Ga at 2.61", "height_over_the_clean_slab's_outermost_atom_A": 1.31, "most_displaced_atom_of_the_slab": "Ga, by 0.62 Å", "adatom's_Bader_charge_e": 1.6, "adatom's_Hirshfeld_moment_muB": 0.0, "highest_filled_and_lowest_empty_level_at_the_sampled_k_points_from_the_vacuum_eV": {"r²SCAN+rVV10": [-4.07, -3.24]}, "atoms_around_the_adatom_A": "Hf 0.00 0.00 0.00; N -0.89 -0.71 -1.50; N 1.67 0.62 -1.14; Ga 0.16 0.61 -2.53; Ga 0.10 -2.60 -1.01; Ga -2.34 2.00 -0.98; Ga 2.69 -0.98 -1.54; N -0.72 2.25 -2.29; Ga -2.68 -1.02 -2.18; N 1.69 -2.39 -2.21; Ga 0.25 3.69 -1.57; Ga 2.96 2.01 -2.06; N -3.52 0.70 -2.14"}, "rearranged structure": {"energy_over_the_lowest_site_eV": -2.095, "nearest_neighbours_A": "1 N at 1.95, 1 N at 1.97, 1 N at 2.11", "height_over_the_clean_slab's_outermost_atom_A": 0.24, "most_displaced_atom_of_the_slab": "Ga, by 4.10 Å, with its neighbours 1 N at 2.01, 1 Ga at 2.75 Å", "adatom's_Bader_charge_e": 2.18, "adatom's_Hirshfeld_moment_muB": 0.0, "highest_filled_and_lowest_empty_level_at_the_sampled_k_points_from_the_vacuum_eV": {"r²SCAN+rVV10": [-4.6, -3.79]}, "atoms_around_the_adatom_A": "Hf 0.00 0.00 0.00; N -0.82 1.74 -0.30; N -1.03 -1.13 -1.24; N 1.77 0.38 -1.07; Ga -2.65 -1.32 0.05; N 1.55 -2.55 -0.23; Ga -0.12 -2.87 -1.12; Ga 2.74 -1.31 -1.07; Ga -2.53 1.67 -1.14; Ga 0.22 3.18 -1.03; Ga -1.35 -0.54 -3.03; Ga 2.80 1.87 -0.50; Ga 1.43 0.96 -2.98; N -3.65 0.41 -0.28; Ga -3.46 0.73 1.70; N 1.91 3.42 -0.23; N 0.37 -0.36 -3.90; N -2.27 1.17 -3.01; N 0.52 2.68 -2.95"}}, "in_the_other_searches": {"rev-vdW-DF2": {"lowest site": {"nearest_neighbours_A": "2 N at 1.99, 3 Ga at 2.69", "size_of_the_adatom's_moment_muB": 0.0}, "saddle of the easiest hop": {"nearest_neighbours_A": "1 N at 1.85", "size_of_the_adatom's_moment_muB": 0.48}}, "PBEsol": {"lowest site": {"nearest_neighbours_A": "2 N at 1.98, 2 Ga at 2.66, 1 Ga at 2.67", "size_of_the_adatom's_moment_muB": 0.0}, "saddle of the easiest hop": {"nearest_neighbours_A": "1 N at 1.84", "size_of_the_adatom's_moment_muB": 0.49}}}, "clean_surface": {"band_edges_on_a_Γ_centred_2x2_mesh_from_the_vacuum_eV": {"r²SCAN+rVV10": [-5.87, -3.9], "HSE06+D3(BJ)": [-6.27, -3.46]}, "the_same_at_the_k_points_of_the_adatom's_runs,_which_can_miss_the_edges": {"r²SCAN+rVV10": [-5.87, -3.91], "HSE06+D3(BJ)": [-6.27, -3.46]}}, "free_atom": {"moment_muB": {"r²SCAN+rVV10": 2.0, "rev-vdW-DF2": 2.0, "PBEsol": 2.0, "HSE06+D3(BJ)": 2.0}}, "notes_on_the_results": {"doubts": ["r²SCAN+rVV10 converged on a lower minimum than the one given, which the search's last paths don't include, so it may have missed a lower site.", "The search met a structure in which the atom has gone beneath the surface, or displaced or reacted with its atoms, and which is 2.10 eV lower in r²SCAN+rVV10, 2.05 eV lower in rev-vdW-DF2 and 1.81 eV lower in PBEsol. So any barriers are those of a metastable adatom, and the barrier to that structure, which wasn't calculated, may be lower.", "In r²SCAN+rVV10, rev-vdW-DF2 and PBEsol a path between sites that is lower than the hop leads down into a rearranged structure, on the corrected potential. It wasn't counted as a hop, so the atom may well sink or react before it hops, and no rates are given.", "For the rearranged structure, the program warned in r²SCAN+rVV10 of cancelled moments.", "In r²SCAN+rVV10 the spin differs between a site and its saddle. The barrier assumes that it changes freely, and a crossing of the two states elsewhere on the path could lie higher.", "In rev-vdW-DF2 the spin differs between a site and its saddle. The barrier assumes that it changes freely, and a crossing of the two states elsewhere on the path could lie higher."]}, "run_times": ["r²SCAN+rVV10 relaxation of a clean slab (96 atoms): 100 s on 16 vCPUs (AMD EPYC).", "search for sites and paths on the learned potential PET-MAD-S v1.6.0 (97 atoms): 549 s on 8 vCPUs (AMD EPYC).", "r²SCAN+rVV10 single points that steer the search in the DFT code, 11 runs (97 atoms): 158 to 755 s each on 16 vCPUs (AMD EPYC, AMD EPYC 9755, Intel Xeon, Intel Xeon 6975P-C).", "search for sites and paths on the learned potential PET-OMat-S v1.0.0, corrected to the DFT points so far, 18 runs (97 atoms): 218 to 885 s each on 8 vCPUs (AMD EPYC, Intel Xeon).", "r²SCAN+rVV10 points that settle a minimum, and its search for lower states, in the DFT code, 6 runs (97 atoms): 324 to 2,529 s each on 16 vCPUs (AMD EPYC, Intel Xeon).", "r²SCAN+rVV10 points that settle a saddle, and its search for lower states, in the DFT code, 4 runs (97 atoms): 283 to 6,289 s each on 16 vCPUs (AMD EPYC, Intel Xeon).", "r²SCAN+rVV10 single point of a clean slab, with the search for lower states, in the DFT code (96 atoms): 75 s on 16 vCPUs (AMD EPYC).", "r²SCAN+rVV10 states of a free atom in the DFT code (1 atoms): 101 s on 8 vCPUs (AMD EPYC).", "r²SCAN+rVV10 single point of a clean slab, for its band edges, in the DFT code (96 atoms): 11 s on one H200.", "r²SCAN+rVV10 single points for the adatom's vibrations in the DFT code, 2 runs (97 atoms): 392 to 575 s each on 16 vCPUs (Intel Xeon).", "rev-vdW-DF2 relaxation of a clean slab, 2 runs (96 atoms): 28 to 140 s each on 16 vCPUs (AMD EPYC).", "rev-vdW-DF2 single point of a clean slab, with the search for lower states, in the DFT code (96 atoms): 91 s on 16 vCPUs (AMD EPYC).", "rev-vdW-DF2 states of a free atom in the DFT code (1 atoms): 42 s on 8 vCPUs (AMD EPYC).", "rev-vdW-DF2 points that settle a minimum, and its search for lower states, in the DFT code, 3 runs (97 atoms): 352 to 1,619 s each on 16 vCPUs (AMD EPYC, AMD EPYC 9755, Intel Xeon).", "rev-vdW-DF2 points that settle a saddle, and its search for lower states, in the DFT code, 5 runs (97 atoms): 196 to 4,123 s each on 16 vCPUs (AMD EPYC, AMD EPYC 9755, Intel Xeon, Intel Xeon Platinum 8259CL).", "rev-vdW-DF2 single points that steer the search in the DFT code, 6 runs (97 atoms): 131 to 847 s each on 16 vCPUs (AMD EPYC, AMD EPYC 9755, Intel Xeon).", "PBEsol relaxation of a clean slab, 2 runs (96 atoms): 22 to 100 s each on 16 vCPUs (AMD EPYC).", "PBEsol single point of a clean slab, with the search for lower states, in the DFT code (96 atoms): 62 s on 16 vCPUs (AMD EPYC).", "PBEsol states of a free atom in the DFT code (1 atoms): 37 s on 8 vCPUs (AMD EPYC).", "PBEsol points that settle a minimum, and its search for lower states, in the DFT code, 3 runs (97 atoms): 209 to 832 s each on 16 vCPUs (AMD EPYC, Intel Xeon).", "PBEsol points that settle a saddle, and its search for lower states, in the DFT code, 3 runs (97 atoms): 403 to 1,072 s each on 16 vCPUs (AMD EPYC, Intel Xeon).", "PBEsol single points that steer the search in the DFT code, 5 runs (97 atoms): 64 to 523 s each on 16 vCPUs (AMD EPYC, Intel Xeon).", "HSE06+D3(BJ) single point of a clean slab, with the search for lower states, in the DFT code (96 atoms): 38 s on one H200.", "HSE06+D3(BJ) states of a free atom in the DFT code (1 atoms): 104 s on 8 vCPUs (AMD EPYC).", "HSE06+D3(BJ) single point of a clean slab, for its band edges, in the DFT code (96 atoms): 11 s on one H200.", "HSE06+D3(BJ) single points, with the search for lower states, in the DFT code (97 atoms): 194 s on one H100."]}